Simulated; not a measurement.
{"formula": "La2O3", "space_group": "P-3m1", "property": "point defect", "of": {"defect": "Mg on La's site"}, "method": {"name": "r²SCAN supercell at one k-point, searched from several starting structures in PBEsol, corrected for its size, and set against HSE06's band edges, with the energies of the states that are stable or nearly so from a larger supercell of 120 atoms", "program": "VASP 6.6.1, with our DFT code for the band edges and the permittivity, and pydefect 0.10.1 for the correction", "known_error": "Twenty-four acceptors' levels were 0.26 eV from measured ones on average, and mostly too deep; formation energies were 0.5 eV off for Schottky and Frenkel pairs, nearly all in halides, and a like calculation of neutral oxygen vacancies was 0.8 eV off; those tests had no larger supercell, with which 21 acceptors' error fell from 0.22 to 0.16 eV."}, "notes": ["Charges from +3 to −1 were calculated, in a supercell of 60 atoms whose images lie 10.0 Å apart. There, at one mean-value k-point, away from Γ, VASP relaxed 20 defect structures with PBEsol, and then, with r²SCAN, the best at each charge that the defect held. A relaxation stops, often at its first step in the second functional, once it is predicted to gain under 4 meV more in the first or 8 meV in the second, and that gain is counted. One that runs out of steps may have up to 50 meV left. The size correction (after Kumagai and Oba) uses a static permittivity of 26 to 27 by axis.", "The remaining notes are on the crystal's structure and ground state.", "The gap in r²SCAN is typically 20 to 30% too narrow, by our tests."], "caution": "Some of these results are doubtful; see the notes after them.", "structure": {"cell": {"a": 3.935, "c": 6.126}, "sites": [["La", "2d", "1/3", "2/3", 0.2461], ["O", "1a", 0, 0, 0], ["O", "2d", "1/3", "2/3", 0.6461]], "relaxed_in": "r²SCAN", "starting_structure": "a calculated one from the Materials Project"}, "values": {"host_band_gap_eV": 5.29, "stable_charges": [1, -1], "further_charges_may_be_stable": true, "transition_levels": [{"charges": "+1/-1", "above_valence_band_eV": 1.2, "below_conduction_band_eV": 4.09}], "formation_energy_with_fermi_level_at_valence_band_top_eV": {"+1": 0.89, "-1": 3.29}, "formation_energy_with_fermi_level_in_mid_gap_eV": 0.64, "growth_for_these_energies": {"favours_the_defect": "most", "chemical_potentials_from_elements_at_0_K_eV": {"Mg": -4.85, "La": -7.56}, "in_equilibrium_with": ["O₂ gas at 1000 K and 1 bar", "solid MgO from the Materials Project"]}}, "ground_state": {"method": "r²SCAN", "program": "our DFT code", "energy_above_hull_meV_per_atom": 0, "magnetic_order": "none"}, "notes_on_the_results": {"notes": ["Aligned by the mean electrostatic potential, HSE06's valence-band top lies 0.69 eV below r²SCAN's, and its conduction-band bottom 0.36 eV above r²SCAN's, whose gap is 4.24 eV with the supercell's settings. Unless it is said below, a deep level stays put while those edges move, so its depth changes by that edge's shift.", "With r²SCAN, VASP also relaxed the states that are stable or nearly so in a larger supercell, of 120 atoms whose images lie 13.6 Å apart, and corrected them likewise. That changed their energies by +0.07 eV at +2, +0.08 eV at +1, +0.10 eV at 0, +0.01 eV at 0 with the hole trapped and +0.07 eV at −1. The results include those changes, while the structures, the relaxation that follows a capture and any other state's energy are the first cell's. Counting from the valence-band top, the first cell alone gave (+2/+1) at 0.60 eV; (+1/−1) at 1.20 eV.", "The level (+1/−1) takes more than one electron at once (negative U), and there the charge 0 lies 0.23 eV higher with its hole self-trapped (and its self-interaction taken out).", "At a charge of −1, it has 4 O at 2.02 Å, where La had 7 O at 2.37 to 2.73 Å (of which 3 O are now 3.43 Å away), and lies 0.7 Å off the site. At a charge of +1, it has 4 O at 1.97 to 2.06 Å, where La had 7 O at 2.37 to 2.73 Å (of which 3 O are now 3.03 to 3.51 Å away), and lies 0.5 Å off the site, and one O atom has moved 1.8 Å off its site.", "The following capture's numbers are only for information, and aren't settled, since one of its two states is never stable. At a charge of 0 the defect can capture an electron from the conduction-band bottom, which frees 4.32 eV. The atoms then move, by 3.1 amu^½ Å in mass-weighted distance, and give 0.94 eV to phonons, so the emission peaks at 3.38 eV. Of that relaxation, 0.36 eV is the correction for the cell's size, mostly for the ions' polarisation beyond it. The motion and its forces are only those within the cell. By the forces that set off that motion, the phonons' mean energy is 43 meV, and so the Huang–Rhys factor is 22. That makes the band 0.47 eV wide at half its height in the cold, and 0.57 eV at 300 K. The two states' parabolas cross 3.0 eV up, which is the classical barrier to capture without light. Any error in HSE06's gap passes into these energies. This capture is at the level (0/−1), 0.97 eV above the valence-band top and 4.32 eV below the conduction-band bottom. That isn't among the levels above, since the state at a charge of 0 misses being stable by 0.23 eV where it comes nearest. In that state the hole traps itself. 74% of its orbital is on one O. The O's 5 bonds to La, of 2.42 to 2.79 Å, lengthen by between 0.02 and 0.19 Å.", "Much of the conduction-band bottom lies on La, whose 4f levels r²SCAN misplaces, so the defect's levels are less sure than usual.", "These further numbers aren't settled. A state at a charge of +2 isn't counted, since this method can't put a further, loosely held hole on the same footing as the trapped first one. If it is counted, then by r²SCAN's own states, at +3, +2, +1, 0 and −1, without the trapped one, (+2/+1) lies 0.61 eV above the valence-band top.", "With the Fermi level at the valence-band top, the formation energy is 2.32 eV at a charge of 0. By these runs that charge is never stable.", "O₂ is taken as no richer than at 1000 K and 1 bar, and all else is at 0 K. With the Fermi level less than 2.00 eV below the conduction-band bottom its energy is below zero, so it would form until it had pushed the Fermi level back.", "Places off the site weren't searched at a charge of −1, and so small an ion may lie lower at one. This Mg has no valence electron left to give once the defect's charge is −1, so at +1 the further holes are on the host's atoms, some of which may have formed a new bond. Only the nearest neighbours are listed, so longer bonds may be left out. HSE06 often makes so wide a gap too narrow, by a few tenths of an eV or, in the widest, by over 2 eV, so levels may lie further from one edge or both than is given, and one just inside the true gap may be missed. The edges' error also passes into the formation energies of charged states, and of those with a shallow or localised carrier."]}, "run_times": {"this_property": ["Our DFT code, r²SCAN single point (5 atoms, 144 k-points): 5 s on 4 vCPUs (AMD EPYC).", "Our DFT code, HSE06 single point with band energies (5 atoms, 75 k-points, bands at 7 k-points): 27 s on 16 vCPUs (AMD EPYC).", "Our DFT code, r²SCAN single point with band energies (5 atoms, 288 k-points, bands at 4 k-points): 5 s on 4 vCPUs (AMD EPYC).", "Our DFT code, r²SCAN DFPT Γ-point phonons, permittivity and Born charges with their ground state (5 atoms, 144 k-points, further k-points of its own for the field's response): 17 s on 4 vCPUs (AMD EPYC).", "pydefect, finite-size charge corrections, 31 runs: 2 to 5 s each on 4 vCPUs, summing to 67 s.", "Its runs, timed or not, include those on the perfect crystal, and any on an element, but not those behind its hull of competing phases."]}}